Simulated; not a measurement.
{"formula": "Mg2Pd3Ag", "space_group": "Cmmm", "property": "optical response and colour of a metal", "method": {"name": "r²SCAN", "program": "dft", "known_error": "In our tests on 21 metals, its reflectance near 633 nm missed the measured one by 4 percentage points in the median, but by 19 to 28 in copper, TiN and AuAl₂, and in an earlier test by 38 in VN."}, "notes": ["The spectrum is that of independent particles, without local fields or spin–orbit coupling. The free electrons' damping isn't calculated, but taken as 0.1 eV. The transitions between bands are smeared by 0.1 eV, and their lifetimes, which would smooth peaks and dips, are left out.", "A reflectance is a flat surface's at normal incidence, and the colour is that of its mirror reflection in daylight. They and ε are means over polarisations. The film is free-standing and has that mean ε, and the sunlight is AM1.5G. The sphere is far smaller than the wavelength, and a value for a range is a mean over photon energy.", "The lowest plasmon is taken as the first energy at which ε₁ rises through zero with an ε₂ under 2, or under 5 if that zero is sharp."], "values": {"unscreened_plasma_energy_of_free_electrons_eV": 6.2, "least_unscreened_plasma_energy_over_polarisations_eV": 5.68, "polarisation_of_plasmon_and_onset": "along c", "lowest_plasmon_eV": null, "interband_onset_eV": null, "reflectance_percent": {"450 nm": 55, "550 nm": 58, "633 nm": 62, "650 nm": 63}, "permittivity_at_633_nm": {"ε1": -7.5, "ε2": 14}, "interband_ε2": {"0.5 eV": 36, "0.75 eV": 21, "1 eV": 18, "1.25 eV": 18, "1.5 eV": 17, "2 eV": 13, "3 eV": 8.3, "5 eV": 4.3}, "plasmonic_quality_−ε1/ε2_at_633_nm": 0.54, "colour_CIELAB": {"L*": 81, "a*": 2, "b*": 3, "C*": 4}, "sunlight_absorbed_by_an_opaque_piece_percent": 33, "daylight_through_a_10_nm_film_percent": 32, "width_of_hyperbolic_range_eV": 0.0, "absorption_of_a_small_sphere_in_water_um2_per_um3": {"400 to 700 nm": 23, "700 to 1350 nm": 5.4}, "mean_interband_ε2_from_800_to_2500_nm": 20}, "structure": {"cell": {"a": 4.228, "b": 12.649, "c": 3.536}, "sites": [["Mg", "4i", 0, 0.3384, 0], ["Pd", "2c", 0.5, 0, 0.5], ["Pd", "4j", 0, 0.1712, 0.5], ["Ag", "2a", 0, 0, 0]], "relaxed_in": "r²SCAN", "starting_structure": "a calculated one from the Alexandria database"}, "ground_state": {"method": "r²SCAN", "program": "dft", "energy_above_hull_meV_per_atom": 0, "magnetic_order": "none"}, "notes_on_the_results": {"notes": ["The free electrons' plasma energy is 6.20 eV (5.8 along a, 5.7 along b and 7.0 along c). The plasmon is given for light polarised along c, where the crystal conducts best. That polarisation's ε₁ first rises through zero at 7.19 eV, but with an ε₂ of 2.3 that is too damped to count as a plasmon. With such a loss a zero counts only if its width is under a fifth of its energy, and this one's width is more than that energy. That polarisation has no plasmon up to 24 eV.", "For light polarised along c, the ε₂ of the transitions between bands is already over 1 at 0.3 eV, the lowest energy that is looked at, so no onset is given.", "At 633 nm, by axis, ε is −5.7 + 15i along a, −6.1 + 17i along b and −11 + 9.4i along c. Depending on the polarisation, it reflects 58% along a, 59% along b and 70% along c, a contrast of 12 points.", "The absorption of a small sphere of it in water has no strong, clear peak between 0.5 and 5 eV, but rises to 102 μm² per μm³ by 5 eV. The sphere's plasmon needs ε₁ near −3.5 and a small ε₂.", "From 6.98 eV to 7.19 eV, ε₁ is negative for one polarisation and positive for another. But to count as hyperbolic it has to be larger in size than ε₂ in both, and no such range is 0.05 eV wide. Within that stretch it comes nearest at 7.06 eV, where ε is 0.05 + 2.4i along a, 0.06 + 2.4i along b and −0.07 + 2.4i along c."]}, "run_times": {"this_property": ["r²SCAN single point with independent-particle optics (6 atoms, 660 k-points, 45 empty bands, k·p interpolation between the k-points): 23 min on 4 vCPUs (AMD EPYC)."]}}